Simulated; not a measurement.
{"material": "amorphous Si₃₇Ge₂₃Te₄₀", "nominal_atomic_percent": {"Ge": 23.0, "Si": 37.0, "Te": 40.0}, "how_its_cells_were_made": "A learned potential (a NEP) cooled 6 melts of about 100 atoms (starting temperature 1200 K) at 0.7 K/ps, under 0.3 GPa, and another, PET-MAD, annealed them. VASP, in r²SCAN+rVV10 without spin, then relaxed each glass's atoms and volume at 0 K. The melts were cooled under a load, which was chosen to bring six trial glasses near their measured densities. So fast a quench leaves more disorder than a real glass has, and the composition may really crystallise or unmix.", "cells": 6, "density": {"method": "The volume that VASP's r²SCAN+rVV10 gave after the learned potential's quench.", "known_error": "It was about 4% under the measured density in 32 chalcogenide glasses and films.", "g_per_cm3": 4.44}, "thermal_conductivity": {"method": "Calculated by the harmonic theory of Allen and Feldman, in r²SCAN+rVV10 without spin, by our plane-wave PAW DFT code. That relaxed each cell's atoms again at its volume, to 0.003 eV/Å, and found its force constants by perturbation theory, at 300 eV and Γ. They were interpolated to 4×4×4 wavevectors, with the long-ranged forces of the Born charges. Those forces are left out in cells 2, 3, 4 and 5, where the filled and empty levels at that k-point, which may be a defect's, lie within 0.5 eV, and the levels there are smeared by 0.05 eV. A mode's diffusivity sums its couplings to the others by the heat flux, and we gave that sum's delta function a Gaussian's standard deviation of 0.47 to 0.49 meV, which is four spacings of the lower half of the modes. The modes have Bose–Einstein statistics, and the structure is frozen at every temperature. Anharmonicity, the long free paths of sound waves, any electrons' heat and a film's interfaces are left out.", "known_error": "It usually reads low, and it failed its check on changes. For about 35 chalcogenide glasses and films at room temperature, it gave a median of about 0.75 of the measured value, and 0.6 to 1.15 for eight in ten. Most bulk selenides read about 0.7, as did Ge₂Sb₂Te₅, the best-measured film, while one laboratory's films and two Te-rich glasses mostly read high. It followed the changes among bulk Ge–Ga–Se glasses, but among like tellurides it did worse than assuming none. Other temperatures are unchecked, and many such glasses soften or crystallise below 600 K.", "numerical_tests": "In tests on about ten chalcogenide cells, another k-point moved the value at 300 K by up to 4%, and the recommended 500 eV by about 1% at most. Leaving out the Born charges' forces lowered it by 2 to 6%. VASP's force constants, with our own sum, gave 7% more in one cell. Twice the atoms moved GeSe₂'s by −1 ± 3%.", "at_300_k_w_per_m_k": 0.158, "its_standard_error_over_the_cells": 0.001, "by_cell_at_300_k_w_per_m_k": {"1": 0.162, "2": 0.155, "3": 0.159, "4": 0.156, "5": 0.162, "6": 0.155}, "thermal_diffusivity_at_300_k_mm2_per_s": 0.123, "by_temperature_w_per_m_k": {"100 K": 0.137, "150 K": 0.148, "200 K": 0.154, "250 K": 0.156, "300 K": 0.158, "400 K": 0.16, "500 K": 0.161, "600 K": 0.161}}, "minimum_thermal_conductivity": {"method": "Cahill and Pohl's formula, for comparison, with the speeds of sound from Voigt's averages of VASP's r²SCAN+rVV10 elastic constants. For those a learned potential proposed how the ions follow a strain.", "known_error": "It reads high. For about 35 chalcogenides, the value at 300 K was a median 1.3 times the measured one, and 1.1 to 2.1 for eight in ten. Such cells' Young's moduli average about 14% under the measured ones, so the speeds are probably a little low.", "longitudinal_and_transverse_speeds_km_per_s": [3.18, 1.83], "at_300_k_w_per_m_k": 0.39, "at_high_temperature_w_per_m_k": 0.4}, "thermodynamics": {"method": "Our harmonic sums over the same r²SCAN+rVV10 modes of our DFT code, at constant volume.", "known_error": "They weren't checked against measurements. They leave out anharmonicity, expansion, the glass transition and the configurational entropy.", "heat_capacity_j_per_g_k": {"100 K": 0.192, "150 K": 0.236, "200 K": 0.263, "250 K": 0.28, "300 K": 0.29, "400 K": 0.302, "500 K": 0.308, "600 K": 0.311}, "vibrational_entropy_at_300_k_j_per_k_and_mole_of_atoms": 36.0, "zero_point_energy_mev_per_atom": 35.4}, "vibrations": {"method": "Our sums over the same harmonic r²SCAN+rVV10 modes and Allen–Feldman diffusivities of our DFT code, with the cells pooled. A participation ratio is 1 where all atoms share a mode's energy equally.", "known_error": "They weren't checked against measurements. In four cells of various glasses, VASP's wavenumbers agreed within about 5 cm⁻¹ (root mean square). So small a cell describes the lowest band poorly, and overstates a localised mode's participation ratio.", "columns": ["per cent of the modes", "their mean diffusivity in mm²/s", "per cent of the conductivity at 300 K", "their mean participation ratio at Γ", "per cent of the infrared intensity at Γ, by the Born charges of cells 1 and 6"], "by_wavenumber_per_cm": {"0 to 50": [11.7, 0.328, 34.4, 0.25, 4.3], "50 to 100": [26.0, 0.18, 41.5, 0.34, 10.3], "100 to 150": [13.2, 0.094, 10.8, 0.26, 9.6], "150 to 200": [10.7, 0.061, 5.5, 0.18, 16.2], "200 to 250": [7.4, 0.046, 2.8, 0.14, 9.3], "250 to 300": [4.6, 0.025, 0.9, 0.12, 6.1], "300 to 350": [8.2, 0.031, 1.9, 0.09, 20.4], "350 to 400": [8.2, 0.025, 1.4, 0.09, 15.5], "400 to 450": [4.5, 0.019, 0.5, 0.09, 3.3], "450 to 500": [4.6, 0.009, 0.2, 0.06, 4.5], "500 to 550": [0.8, 0.006, 0.0, 0.04, 0.4]}}, "run_times": ["r²SCAN+rVV10 relaxation, perturbation theory with a field and Allen–Feldman sums in our DFT code, 2 runs (100 atoms): 719 to 876 s each on 16 vCPUs (AMD EPYC).", "r²SCAN+rVV10 relaxation, perturbation theory and Allen–Feldman sums in our DFT code, 4 runs (100 atoms): 651 to 717 s each on 16 vCPUs (AMD EPYC)."]}